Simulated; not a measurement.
{"fragment": "MoH2Cp", "formula": "MoC5H7", "abbreviations": {"Cp": "cyclopentadienyl, C5H5"}, "face": "β-Mo₂N(001)", "about": "Part of a network of reactions for the thermal atomic layer deposition of Mo2N on itself. The slab was cut from the crystal at rev-vdW-DF2's lattice (a = 4.244, c = 7.987 Å), and is 10.3 Å thick, with its lowest 67% of atoms held and Mo and N outermost. In rev-vdW-DF2 it had the lowest surface energy of 12 endings with the film's own formula, of 8 low-index faces that aren't polar, each in its smallest cell. In rev-vdW-DF2's tests of this slab with Cl, CO and an adatom, a finer k-mesh than the energies' moved an energy of adsorption by up to 0.03 eV (1.3%), a wider cell (where the site was the same) by 0.01 eV (0.4%), and more held layers by 0.01 eV (0.6%), where the percentages are of those energies' mean size. In rev-vdW-DF2 3.5% of the bulk crystal's phonon modes are imaginary, down to 125i cm⁻¹, so it may distort, though this slab didn't. By that functional's static energies this ending would take up more N wherever the film is stable, so a lone fragment here binds to a face that would probably be partly covered. Vibrations are taken on a rigid slab, so by the reduced mass the stretch of a bond to one of its N, other than H's, can be a quarter or more too low. The film is taken to be this form of the crystal, though it may grow in another, or be amorphous.", "method": "Plane-wave PAW DFT. rev-vdW-DF2 made the structures and vibrations, from starts that learned potentials proposed, and r²SCAN+rVV10, optB88-vdW and RPBE are single points on those structures. optB88-vdW is close kin to rev-vdW-DF2, so their agreement shows little, and RPBE has no dispersion, so it binds large fragments too weakly. A star marks what is adsorbed. Each fragment is alone in its cell on a clean face, where a film that grows is crowded and rough. Energies are electronic, with no zero-point energy unless they say so. The slab is Mo72N36, with its lowest 72 atoms held, in a cell of 1.08 nm² by 27.5 Å, with a dipole correction. Its k-mesh is 2×2 shifted for structures and 3×3 shifted for energies, which are extrapolated from a Gaussian smearing of 0.2 eV. Each energy had a search for lower electronic states. rev-vdW-DF2's also tested for a magnet, and the other methods have spin only where it found one. Free molecules and solids were relaxed in rev-vdW-DF2 too, in cells and meshes of their own, and each method has one cutoff for them and the slab. Atoms count as bonded within 1.22 times the sum of their covalent radii plus 0.1 Å, and hollows of different stacking aren't told apart. Wavenumbers are with the slab held still, so by the reduced mass the stretch of a bond to one of its atoms is too low, by up to about half where that atom is much the lighter.", "search": "The learned potential PET-MAD relaxed 112 starts, which were made by docking it at random sites. It then tried 96 changes to the lowest. Another learned potential relaxed 144 more starts. DFT relaxed 5 of the proposed structures.", "known_errors": ["Against 9 binding energies of H, O and small molecules on Ru, Rh and Ir, derived from measurements, the mean absolute error was 0.33 eV (29% of the mean size) in rev-vdW-DF2, 0.49 (43%) in r²SCAN+rVV10, 0.33 (29%) in optB88-vdW and 0.29 (25%) in RPBE. In rev-vdW-DF2, all of them were too strong. RPBE's error is mostly that of NH₃ and two alkanes, which it binds too weakly or not at all. In rev-vdW-DF2, 7 differences between them of over 0.2 eV (0.61 on average) were 25% off, and 100% had the right sign. So rev-vdW-DF2 missed our pass mark (0.2 eV and 25%, with differences under 50% off and 85% right in sign). Trends between faces are barely tested. No measured case had a halogen, a precursor or a large ligand, or was on Mo or a compound.", "In all 26 whole reactions that were checked against tabulated enthalpies (of metal halides, carbonyls and RuO₄), all four methods put the way from the gaseous precursor to the film too far uphill, by a mean 1.6 to 1.9 eV a molecule (47% to 57% of the mean size). Their spread doesn't show this error, and how it's shared among the steps is unknown.", "A random 75 early fragments were searched again, about three times as hard and from another seed. In rev-vdW-DF2 that found a state over 0.1 eV lower (3% of a mean formation energy) in 6 of them, by at most 0.8 eV. The larger ones among them had had about 50 to 65 starts on PET-MAD, where later ones have 112."], "formation_energy_eV": {"reaction": "Mo(solid) + 5 CH4(g) → MoH2(Cp)* + 6.5 H2(g)", "rev-vdW-DF2": 3.68, "r²SCAN+rVV10": 4.1, "optB88-vdW": 3.66, "RPBE": 5.43, "range": "1.77 eV, 42% of their mean size (0.44 eV without RPBE)", "signs": "agree"}, "in_rev-vdW-DF2": {"bonded": "Mo to 4 Mo; H to 1 Mo (×2)", "bonds_to_the_slab_Å": {"Mo1–Mo(s)": [2.67, 2.71, 2.78, 2.91], "H12–Mo(s)": [1.88], "H13–Mo(s)": [1.83]}, "own_bonds_Å": {"Mo1–C2": 2.31, "Mo1–C4": 2.33, "C2–C4": 1.43, "Mo1–C6": 2.33, "C4–C6": 1.42, "Mo1–C8": 2.31, "C6–C8": 1.43, "Mo1–C10": 2.31, "C2–C10": 1.43, "C8–C10": 1.44, "Mo1–H12": 1.87, "Mo1–H13": 1.89}, "bader_charge_e": -0.41, "bader_charges_e": {"Mo1": 0.81, "C2": -0.14, "C4": -0.13, "C6": -0.11, "C8": -0.21, "C10": -0.13}, "work_function_eV": {"clean": 4.15, "with_it": 3.84}, "d_band_centre_of_the_bonded_atoms_when_clean_eV": -0.3, "largest_move_of_a_slab_atom_Å": 0.14, "wavenumbers_cm-1": "39 79 88 118 125 148 312 339 359 490 564 574 608 761 772 777 796 816 849 863 972 983 1034 1045 1090 1112 1229 1288 1326 1335 1348 1392 1394 1408 2967 3136 3141 3148 3157", "poses_and_their_eV_above_it_on_the_structures_mesh": [["Mo to 4 Mo; H to 1 Mo (×2)", 0.0], ["Mo to 4 Mo and 1 N; H to 1 Mo (×2)", 0.05]], "structure_Å": "Mo1 0.00 0.00 1.60; C2 -0.63 -0.93 3.62; H3 -1.65 -0.83 3.98; C4 0.44 -0.03 3.89; H5 0.38 0.89 4.47; C6 1.60 -0.51 3.21; H7 2.58 -0.03 3.19; C8 1.25 -1.71 2.52; H9 1.97 -2.40 2.05; C10 -0.14 -1.98 2.79; H11 -0.69 -2.86 2.47; H12 -1.26 1.37 1.68; H13 1.27 1.40 1.49; Mo(s) -1.38 -1.36 -0.24; Mo(s) 1.55 1.54 -0.32; Mo(s) -1.36 1.51 -0.19; Mo(s) 1.56 -1.39 -0.23"}, "run_times": ["a search for a fragment's poses with the learned potential PET-MAD (121 atoms): 933 s on 16 vCPUs (Intel Xeon).", "relaxations with a learned potential, and not DFT (121 atoms): 25 s on one shared H100.", "rev-vdW-DF2 relaxation of a slab, 6 runs (108 to 121 atoms): 56 to 2,464 s each on 16 vCPUs (AMD EPYC, Intel Xeon).", "rev-vdW-DF2 single point on a slab, with a search for lower electronic states, 4 runs (108 to 121 atoms): 31 to 1,692 s each on 16 vCPUs (AMD EPYC, Intel Xeon).", "r²SCAN+rVV10 single point on a slab, with a search for lower electronic states, 2 runs (108 to 121 atoms): 227 to 494 s each on 16 vCPUs (AMD EPYC, Intel Xeon).", "optB88-vdW single point on a slab, with a search for lower electronic states, 2 runs (108 to 121 atoms): 95 to 203 s each on 16 vCPUs (Intel Xeon).", "RPBE single point on a slab, with a search for lower electronic states, 2 runs (108 to 121 atoms): 92 to 122 s each on 16 vCPUs (AMD EPYC, Intel Xeon).", "rev-vdW-DF2 force constants of an adsorbate by finite differences in the DFT code, 3 runs (121 atoms): 673 to 1,741 s each on 16 vCPUs (Intel Xeon)."]}